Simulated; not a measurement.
{"formula": "SrAg2Zn2", "space_group": "P4/nmm", "property": "orbital make-up of the electronic states", "method": {"name": "r²SCAN, with Löwdin's projections of the states", "program": "our DFT code", "known_error": "In our tests on 61 crystals, our DFT code and VASP agreed within 0.05 eV on a centre and 1 point on a share nine times in ten, but another choice of orbitals often changes a share by 10 to 60% of itself, and typically moves a centre by 0.1 eV, or by 0.3 for an early metal's d and 0.7 for a metal's p."}, "notes": ["Our DFT code projects the states on free atoms' orbitals, made orthogonal by Löwdin's method, and our own script averages over energy, so counts and shares are approximate.", "A shell's centre is the mean energy of the middle 80% of its filled states, over all its element's atoms, and its marks are the means around their 10% and 90% points. Its count includes its share of the bonds, so a formally empty shell has one too.", "In our tests against measurement (in arXiv:1505.05245 and arXiv:2007.11150), r²SCAN put the d states of Zn and Cd 1.6 to 3.2 eV too high.", "Energies are from the Fermi level, and states are counted down to −12 eV, or −17 for Zn 3d. A shell may have gaps between its marks, so its centre is a mean and needn't be a level. Weight in a distant band can pull a mark far out, and the centre too.", "Densities of states are of both spins, and are converged to about 5%, except beside narrow peaks and in dips. Those at the Fermi level are averaged over about 0.1 eV, so beside a steep edge they take in its tail.", "The empty d shell of Sr is projected on for the shares, and not for the counts.", "The d shell of Sr is wide enough to take in part of the neighbours' states, so its weight at the Fermi level can be too high."], "caution": "Some of these results are doubtful; see the notes after them.", "structure": {"origin_choice": 2, "cell": {"a": 4.597, "c": 10.273}, "sites": [["Sr", "2c", 0.25, 0.25, 0.2498], ["Ag", "2a", 0.75, 0.25, 0], ["Ag", "2c", 0.25, 0.25, 0.6249], ["Zn", "2b", 0.75, 0.25, 0.5], ["Zn", "2c", 0.25, 0.25, 0.8763]], "relaxed_in": "r²SCAN", "starting_structure": "a calculated one from the Alexandria database"}, "values": {"filled_shells": {"Ag 4d": {"electrons_per_atom": 9.9, "centre_eV": -5.16, "lower_mark_eV": -6.3, "upper_mark_eV": -4.5}, "Zn 3d": {"electrons_per_atom": 10.0, "centre_eV": -7.52, "lower_mark_eV": -7.7, "upper_mark_eV": -7.0}}, "states_at_the_fermi_level_per_eV_per_atom": 0.47, "mean_states_per_eV_per_atom_in_ranges_from_the_fermi_level": {"−1.5 to 0 eV": 0.33, "−0.3 to 0 eV": 0.44, "0 to 0.3 eV": 0.47, "0 to 1.5 eV": 0.47}, "shares_at_the_fermi_level_percent": {"Sr 4d": 29, "Ag 4d": 3, "the rest": 68}, "states_at_the_fermi_level_per_eV_per_atom_of_its_element": {"Sr 4d": 0.67, "Ag 4d": 0.038, "Zn 3d": 0.005}}, "ground_state": {"method": "r²SCAN", "program": "our DFT code", "energy_above_hull_meV_per_atom": 41, "magnetic_order": "none"}, "notes_on_the_results": {"notes": ["Within 1.5 eV of the Fermi level the density of states, per eV and atom and averaged over about 0.1 eV, is highest (0.55) at +0.60 eV. Within 1.5 eV of the Fermi level it is lowest (0.25) at −1.15 eV.", "The rest of the states lies in shells that aren't named, such as most elements' outer s, or in no orbital, as between the atoms. At the Fermi level it is so large that the named shells are a poor description. Most metals' empty p shells aren't projected on, so their neighbours' counts and shares take in part of that weight."]}, "run_times": {"this_property": ["Our DFT code, r²SCAN single point with density of states, 2 runs (10 atoms, 256 k-points, 1,372-point k-mesh for the density of states): 15 to 25 s each on 16 vCPUs.", "Of these, the runs added for the analysis of the shells (methods run: r²SCAN) used 4.0 vCPU-minutes.", "Of these, the runs added for the analysis of the Fermi level (methods run: r²SCAN) used 6.7 vCPU-minutes.", "A calculation may also rest on runs that weren't added for it."]}}